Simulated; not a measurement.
{"formula": "Rb2NaCoF6", "space_group": "Immm", "property": "effective masses", "method": {"name": "r²SCAN+U without spin–orbit coupling or phonons, as the bare bands' conductivity masses, averaged over each edge's carriers at 300 K", "program": "The DFT code and BoltzTraP2 26.3.1"}, "notes": ["A carrier's mass is the harmonic mean over directions.", "The distance to the next band is the least at one k-point, among the states within 0.1 eV of the edge.", "The moments are held in their order, which a real crystal may have lost at 300 K. Another order, even of nearly the same energy, can halve or double a heavy mass.", "Values are capped at 50 mₑ. A heavier mass is only rough, and the interpolation's noise can make it far too light.", "These masses can depend strongly on the U, and with the same U two codes differed by a quarter in one of our tests. Real carriers in such a crystal may hop as small polarons, which are left out.", "The remaining notes are on the crystal's structure and ground state.", "In our tests on five chlorides and bromides, the gap in r²SCAN with a U was up to 1.5 eV too narrow. We have tested no fluoride, whose gap may be several eV too narrow.", "r²SCAN+U can choose the wrong magnetic order, or give one to a crystal that really has none.", "With a U, an order of the d orbitals can distort a crystal far more than it really does."], "caution": "Some of these results are doubtful; see the notes after them.", "values": {"electron_mass_mₑ": 31, "electron_masses_by_direction_mₑ": {"along a": 12, "along b": "over 50", "along c": "over 50"}, "electron_density_of_states_mass_mₑ": 16, "effective_density_of_conduction_states_at_300_K_per_cm3": 1.6e+21, "distance_to_the_next_conduction_band_of_its_spin_eV": 0.15, "hole_mass_mₑ": 26, "hole_masses_by_direction_mₑ": {"along a": 8.9, "along c": "over 50", "along b": "over 50"}, "hole_density_of_states_mass_mₑ": 18, "effective_density_of_valence_states_at_300_K_per_cm3": 2e+21, "distance_to_the_next_valence_band_of_its_spin_eV": 0.02}, "structure": {"cell": {"a": 5.897, "b": 5.955, "c": 8.448}, "sites": [["Rb", "4i", 0, 0, 0.2508], ["Na", "2b", 0, 0.5, 0.5], ["Co", "2d", 0.5, 0, 0.5], ["F", "4j", 0.5, 0, 0.269], ["F", "8n", 0.2262, 0.2697, 0]], "relaxed_in": "r²SCAN+U (U = 2.3 eV on Co)", "starting_structure": "a calculated one from the Materials Project"}, "ground_state": {"method": "r²SCAN+U", "program": "dft", "energy_above_hull_meV_per_atom": 0, "magnetic_order": "antiferromagnetic"}, "notes_on_the_results": {"notes": ["Electrons: 12.5 mₑ along a, 62 along b and 1300 along c, with a harmonic mean of 31.0. Their density-of-states mass, with all bands and valleys, is 16.1 mₑ. At the edge's own wavevector, the next band of its spin lies 0.26 eV higher. Among the states within 0.1 eV of the edge, that vertical distance falls to about 0.15 eV.", "Holes: 8.91 mₑ along a, 310 along c and over 1100 along b, with a harmonic mean of 25.8. Their density-of-states mass, with all bands and valleys, is 18.3 mₑ. At the edge's own wavevector, the next band of its spin lies 0.12 eV lower. Among the states within 0.1 eV of the edge, that vertical distance falls to about 0.02 eV.", "The magnetic cell is twice as large as the crystal's primitive cell. That folds the bands, so the next band can be the same one, brought from another wavevector.", "The remaining notes are on the crystal's structure and ground state.", "The crystal's structure is within 0.1 Å of space group Fm-3m.", "The crystal's relaxation began in space group Fm-3m with 10 atoms in the primitive cell, and didn't keep that symmetry."], "on_the_method": {"known_error": "We have no test on magnets or on bands as narrow as its electrons' and holes', whose masses depend strongly on the functional and the U, and whose real carriers often hop as small polarons."}}, "run_times": {"this_property": ["r²SCAN+U single point with band energies, 5 runs (20 atoms, 150 k-points, spin-polarised): from 10 s (bands at 1 k-point) to 48 s (bands at 320 k-points) on 16 vCPUs, summing to 2.5 min.", "BoltzTraP2, band interpolation and Boltzmann transport (20 atoms, 10 bands, 120 irreducible k-points): 3 s on 4 vCPUs (AMD EPYC).", "Together these used 40 vCPU-minutes."]}}